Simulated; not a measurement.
{"formula": "CaAl2", "space_group": "Fd-3m", "property": "a first look at the mean thermal expansion and, from orthorhombic up, each axis's", "method": {"name": "quasi-harmonic phonons in a learned potential, starting from the crystal as relaxed in r²SCAN", "program": "the learned potential PET-MAD", "settings": {"potential": "PET-MAD"}, "run_in": "PET-MAD", "by_quantity": ["bulk modulus: PET-MAD, Reuss's bound at 300 K, on a structure that the potential relaxed and DFT didn't", "Grüneisen parameter, linear thermal expansion: PET-MAD, quasi-harmonic to first order, on a structure that the potential relaxed and DFT didn't, at 300 K", "heat capacity: PET-MAD, quasi-harmonic to first order, at constant pressure, on a structure that the potential relaxed and DFT didn't, at 300 K", "mean linear thermal expansion: PET-MAD, quasi-harmonic to first order, on a structure that the potential relaxed and DFT didn't"], "in_general": "The potential, not DFT, relaxes the crystal, whose phonons are calculated with it pulled and pushed. Grüneisen's relation gives the expansion, at the volume of 0 K. A potential's phonons can change erratically with strain. Which axis expands most is often wrong. The potential gives the forces and stresses. Our own scripts relax the crystal and take its compliance and force constants by finite differences, phonopy interpolates those, and the scripts sum over the modes.", "caveats": ["This first-order formula was chosen here over the full quasi-harmonic one because it matched measured expansions better, and this crystal may have been among those compared."]}, "structure": {"origin_choice": 2, "cell": {"a": 7.983}, "sites": [["Ca", "8a", 0.125, 0.125, 0.125], ["Al", "16d", 0.5, 0.5, 0.5]], "relaxed_in": "r²SCAN", "starting_structure": "a measured one from the Crystallography Open Database"}, "values": {"mean_linear_thermal_expansion_at_300_K_by_a_learned_potential_in_10⁻⁶/K": 16.0, "mean_linear_thermal_expansion_from_300_to_1000_K_by_a_learned_potential_in_10⁻⁶/K": 16.9, "mean_Grüneisen_parameter_at_300_K_by_a_learned_potential": 1.45, "thermal_pressure_coefficient_at_300_K_by_a_learned_potential_in_MPa/K": 2.61, "Reuss_bulk_modulus_at_300_K_by_a_learned_potential_in_GPa": "53.0 (and 55.4 at 0 K without vibrations)", "heat_capacity_at_constant_pressure_at_300_K_by_a_learned_potential_in_J/(K·mol_of_atoms)": 23.7, "thermal_expansion_along_a_at_300_K_by_a_learned_potential_in_10⁻⁶/K": 16.0, "thermal_expansion_along_b_at_300_K_by_a_learned_potential_in_10⁻⁶/K": 16.0, "thermal_expansion_along_c_at_300_K_by_a_learned_potential_in_10⁻⁶/K": 16.0}, "notes_on_the_results": {"notes": ["Thermal expansion, quasi-harmonic to first order, in the learned potential PET-MAD, which learned r²SCAN. The potential itself relaxed the crystal, to 21.30 Å³ per atom, and every value here is for that structure, which DFT didn't relax. The phonons are on a dense mesh, with the crystal pulled and pushed a little. It leaves out electrons, spins, defects, melting and other changes of phase, and any anharmonicity beyond the modes' shift with strain.", "At 300 K the mean linear coefficient is 16.0 × 10⁻⁶/K. The mean coefficient is 9.2 at 100 K, 14.5 at 200 K, 16.6 at 400 K, 16.8 at 500 K, 17.1 at 700 K and 17.2 at 1000 K, and averages 16.9 from 300 to 1000 K. The modes and the stiffness are kept as at 0 K, so a real crystal's coefficient usually rises further when hot.", "At 300 K the coefficient is the mean Grüneisen parameter, 1.45, times the heat capacity, 1.79 J/(K cm³), over three times the bulk modulus, 54.3 GPa by Reuss's bound, all at the volume that zero-point motion gives at 0 K. The first two multiply to the thermal pressure coefficient, by which the pressure rises at fixed volume: 2.61 MPa/K.", "The lowest third of the modes, at 141 cm⁻¹ on average and with 59% of their kinetic energy on Ca, have a Grüneisen parameter of 1.27, and add 4.8 × 10⁻⁶/K to the mean coefficient. For the middle third (191 cm⁻¹, 77% on Al) those are 1.27 and 4.7, and for the highest (243 cm⁻¹, 82% on Al) 1.84 and 6.5.", "Zero-point motion changes the static crystal's volume by +0.74%, and warming to 300 K by a further +0.94%. That takes the bulk modulus from the static crystal's 55.4 GPa to 53.0. The heat capacity at 300 K is 23.2 J/(K·mol of atoms) at constant volume, and 23.7 at constant pressure."]}, "run_times": {"this_calculation": ["The learned potential PET-MAD, relaxation (6 atoms): 13 s on 4 vCPUs (AMD EPYC).", "The learned potential PET-MAD, relaxation, and quasi-harmonic phonons in supercells (6-atom unit cell): 62 s on 4 vCPUs (AMD EPYC).", "Together these used 5.0 vCPU-minutes."]}}